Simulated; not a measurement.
{"formula": "WMn2B4", "space_group": "Immm", "property": "plasma frequency and Fermi velocity", "method": {"name": "r²SCAN", "program": "The DFT code and BoltzTraP2 26.3.1", "known_error": "In our tests on 28 metals, its plasma frequencies missed the measured ones by 13% in the median and were mostly too high, most of all in the magnets Fe and FeSn, at 1.7 and 2.6 times the measured."}, "notes": ["BoltzTraP2 interpolated the bands from 554 irreducible k-points. The sums over the Fermi surface are at 300 K, without spin–orbit coupling. The plasma frequency is Drude's, unscreened. All electrons are taken to have one mean free path λ, which isn't calculated. Correlations that make electrons heavier are left out.", "These are the figures of the magnetic order that is given, and can change much with that order.", "The remaining notes are on the crystal's structure and ground state.", "r²SCAN can give a metal moments that are too large, or that the real one lacks, and can choose the wrong order."], "values": {"plasma_frequency_eV": 4.6, "rms_fermi_velocity_1e5_m_per_s": 4.83, "resistivity_times_mean_free_path_1e-16_ohm_m2": 11.9, "lowest_plasma_frequency_eV": 4.21, "highest_plasma_frequency_eV": 4.83, "resistivity_times_mean_free_path_along_best_axis_1e-16_ohm_m2": 10.5, "resistivity_times_mean_free_path_along_worst_axis_1e-16_ohm_m2": 14.6, "spin_polarisation_of_current_percent": -16}, "structure": {"cell": {"a": 3.008, "b": 3.087, "c": 12.868}, "sites": [["W", "2a", 0, 0, 0], ["Mn", "4j", 0.5, 0, 0.1866], ["B", "4i", 0, 0, 0.4287], ["B", "4j", 0.5, 0, 0.3539]], "relaxed_in": "r²SCAN", "starting_structure": "a calculated one from the Materials Project"}, "ground_state": {"method": "r²SCAN", "program": "dft", "energy_above_hull_meV_per_atom": 37, "magnetic_order": "ferromagnetic"}, "notes_on_the_results": {"notes": ["The plasma frequency is 4.83 eV along a, 4.74 along b and 4.21 along c, with a root mean square of 4.60.", "The resistivity times λ is 10.5 × 10⁻¹⁶ Ω m² along a, 11.4 along b and 14.6 along c, with a harmonic mean of 11.9.", "The mean plasma frequency is 2.99 eV for the majority spin and 3.50 eV for the minority spin, which add in squares. In these sums the two spins have 0.10 and 0.19 states per eV and atom, with root-mean-square velocities of 5.29 and 4.56 × 10⁵ m/s. With one relaxation time, the current's spin polarisation is 16%, in favour of the minority spin."]}, "run_times": {"this_property": ["r²SCAN single point with band energies, 3 runs (7 atoms, 1,536 k-points, spin-polarised): from 7 s (bands at 192 k-points) to 15 s (bands at 320 k-points) on 16 vCPUs (AMD EPYC), summing to 32 s.", "BoltzTraP2, band interpolation and Boltzmann transport, 2 runs (7 atoms, 8 bands): 7 s (192 irreducible k-points) and 7 s (554 irreducible k-points) on 4 vCPUs (AMD EPYC).", "Together these used 9.5 vCPU-minutes."]}}